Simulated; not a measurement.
{"formula": "YNi5", "space_group": "P6/mmm", "property": "electric field gradients and quadrupole couplings", "method": {"name": "r²SCAN", "program": "our DFT code", "known_error": "In our tests on 74 crystals, none a known magnet or with a U, 83 quadrupole couplings lay typically 10% from the measured ones, but small ones can be far off, and in four salts with nearly degenerate d orbitals Fe's Mössbauer splittings were mostly 1.6 to 3 times too large."}, "notes": ["The gradients are for atoms at rest. Vzz is the tensor's principal value of largest size. A coupling is the size of eQVzz/h, for the isotope's tabulated quadrupole moment Q (Stone, IAEA, INDC(NDS)-0833, 2021). A site's number counts its element's sites in the structure's order.", "The gradients are those of the magnetic state, whose order, uneven filling of the orbitals or slight distortion can give a site a gradient or an asymmetry that the structure's symmetry forbids. Where it makes a site's atoms differ, the largest is given. An NQR line leaves out the hyperfine field of that order, which would split it.", "The remaining notes are on the crystal's structure and ground state.", "r²SCAN can give a metal moments that are too large, or that the real one lacks, and can choose the wrong order."], "caution": "Some of these results are doubtful; see the notes after them.", "values": {"sites": {"Y": {"Vzz_1e21_V_per_m2": 6.86, "asymmetry": 0.0}, "Ni1": {"Vzz_1e21_V_per_m2": 0.67, "asymmetry": 0.0, "Vzz_axis": "along c", "isotope": "61Ni", "quadrupole_coupling_size_MHz": 2.62, "highest_NQR_line_MHz": 1.31}, "Ni2": {"Vzz_1e21_V_per_m2": 1.55, "asymmetry": 0.72, "Vzz_axis": "at right angles to c", "isotope": "61Ni", "quadrupole_coupling_size_MHz": 6.08, "highest_NQR_line_MHz": 3.29}}}, "structure": {"cell": {"a": 4.842, "c": 3.914}, "sites": [["Y", "1a", 0, 0, 0], ["Ni", "2c", "1/3", "2/3", 0], ["Ni", "3g", 0.5, 0, 0.5]], "relaxed_in": "r²SCAN", "starting_structure": "a measured one from the Crystallography Open Database"}, "ground_state": {"method": "r²SCAN", "program": "our DFT code", "energy_above_hull_meV_per_atom": 0, "magnetic_order": "ferromagnetic"}, "notes_on_the_results": {"notes": ["By Löwdin's projections, Ni1's d orbitals hold 8.87 electrons, and dxy + dx²−y² − (dxz + dyz)/2 − dz² is +0.20, with z along the axis of Vzz; Ni2's d orbitals hold 8.83 electrons, and dxy + dx²−y² − (dxz + dyz)/2 − dz² is −0.12, with z along the axis of Vzz. These counts move charge from anions to cations, so they compare only between sites with like neighbours, and to about 0.03 electron. A positive imbalance makes Vzz more positive, but uneven p orbitals, which aren't counted, often outweigh it.", "The gradient at Ni1 and Ni2 is less sure than the known error says. In our repeats of gradients over 0.3 × 10²¹ V/m² that passed our other checks, our DFT code's and VASP's sizes differed by over a quarter at 17 of 48 sites of Ni and 12 of 44 of Ir, against 4% of all others.", "At Y, a coarser mesh of k-points may change the gradient by up to a quarter, or by 0.04 × 10²¹ V/m² where it is small."]}, "run_times": {"this_property": ["Our DFT code, r²SCAN single point with electric field gradients (6 atoms, 6,069 k-points, spin-polarised): 58 s on 16 vCPUs (AMD EPYC).", "Our DFT code, r²SCAN single point with electric field gradients (6 atoms, 2,704 k-points, spin-polarised): 32 s on 4 vCPUs (AMD EPYC).", "Our DFT code, r²SCAN single point (6 atoms, 1,300 k-points, spin-polarised): 58 s on 4 vCPUs (Intel Xeon).", "Together these used 21 vCPU-minutes."]}}